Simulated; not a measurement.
{"formula": "HfCo3B", "space_group": "Pm-3m", "property": "electric field gradients and quadrupole couplings", "method": {"name": "r²SCAN", "program": "dft", "known_error": "In our tests on 74 crystals, none a known magnet or with a U, 83 quadrupole couplings lay typically 10% from the measured ones, but small ones can be far off, and in four salts with nearly degenerate d orbitals Fe's Mössbauer splittings were mostly 1.6 to 3 times too large."}, "notes": ["The gradients are for atoms at rest. Vzz is the tensor's principal value of largest size. A coupling is the size of eQVzz/h, for the isotope's tabulated quadrupole moment Q (Stone, IAEA, INDC(NDS)-0833, 2021).", "Spin–orbit coupling is left out, which can move the gradients at and beside Hf. In our tests it moved some heavy elements' by next to nothing, and Bi's in Bi₂Se₃ by over half.", "The gradients are those of the magnetic state, whose order, uneven filling of the orbitals or slight distortion can give a site a gradient or an asymmetry that the structure's symmetry forbids. Where it makes a site's atoms differ, the largest is given. An NQR line leaves out the hyperfine field of that order, which would split it.", "The remaining notes are on the crystal's structure and ground state.", "r²SCAN puts the magnetic metals Cr, Fe and Co too low in energy beside many of their compounds, so one that has been made can seem unstable, most of all where that element is among its competing phases.", "r²SCAN can give a metal moments that are too large, or that the real one lacks, and can choose the wrong order."], "caution": "Some of these results are doubtful; see the notes after them.", "values": {"sites": {"Hf": {"Vzz_1e21_V_per_m2": 3.54, "asymmetry": 0.0, "isotope": "177Hf", "quadrupole_coupling_size_MHz": 289, "highest_NQR_line_MHz": 61.8}, "Co": {"Vzz_1e21_V_per_m2": -1.35, "asymmetry": 0.59, "Vzz_axis": "at 23° to its shortest bond (to B)", "isotope": "59Co", "quadrupole_coupling_size_MHz": 13.7, "highest_NQR_line_MHz": 2.82}, "B": {"Vzz_1e21_V_per_m2": 0.14, "asymmetry": 0.0, "isotope": "11B", "quadrupole_coupling_size_MHz": 0.134, "highest_NQR_line_MHz": 0.067}}}, "structure": {"cell": {"a": 3.841}, "sites": [["Hf", "1a", 0, 0, 0], ["Co", "3c", 0, 0.5, 0.5], ["B", "1b", 0.5, 0.5, 0.5]], "relaxed_in": "r²SCAN", "starting_structure": "a calculated one from the Alexandria database"}, "ground_state": {"method": "r²SCAN", "program": "dft", "energy_above_hull_meV_per_atom": 120, "magnetic_order": "antiferromagnetic"}, "notes_on_the_results": {"notes": ["By Löwdin's projections, Co's d orbitals hold 7.91 electrons, and dxy + dx²−y² − (dxz + dyz)/2 − dz² is +0.17, with z along the axis of Vzz. These counts move charge from anions to cations, so they compare only between sites with like neighbours, and to about 0.03 electron. A positive imbalance makes Vzz more positive, but uneven p orbitals, which aren't counted, often outweigh it.", "At Hf and B, a coarser mesh of k-points may change the gradient by up to a quarter, or by 0.04 × 10²¹ V/m² where it is small.", "The remaining notes are on the crystal's structure and ground state.", "In its magnetic order, a distortion strains the crystal by up to 1.8%, which is averaged out in the structure that is given."]}, "run_times": {"this_property": ["r²SCAN single point with electric field gradients, 2 runs (10 atoms, spin-polarised): 41 s (12×12×12 k-mesh) and 59 s (15×15×15 k-mesh) on 16 vCPUs.", "r²SCAN single point (10 atoms, 9×9×9 k-mesh, spin-polarised): 19 s on 16 vCPUs (AMD EPYC).", "Together these used 32 vCPU-minutes."]}}